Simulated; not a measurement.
{"formula": "CsCdIrBr6", "space_group": "P312", "property": "electric field gradients and quadrupole couplings", "method": {"name": "r²SCAN+rVV10", "program": "dft", "known_error": "These runs use's own PAW data, which differ from the ground state's."}, "notes": ["The gradients are for atoms at rest. Vzz is the tensor's principal value of largest size. A coupling is the size of eQVzz/h, for the isotope's tabulated quadrupole moment Q (Stone, IAEA, INDC(NDS)-0833, 2021).", "Spin–orbit coupling is left out, which can move the gradients at and beside Ir. In our tests it moved some heavy elements' by next to nothing, and Bi's in Bi₂Se₃ by over half.", "The remaining notes are on the crystal's structure and ground state.", "In our tests on compounds of Rh, Ir, Pd, Pt or Au with oxygen or a halogen, the gap in r²SCAN+rVV10 was typically 30 to 50% narrower than HSE06's, which may itself be too wide.", "With spin–orbit coupling a gap in r²SCAN+rVV10 is usually too narrow, so it needn't be nearer the real one than the gap without."], "structure": {"cell": {"a": 6.804, "c": 8.066}, "sites": [["Cs", "1a", 0, 0, 0], ["Cd", "1d", "1/3", "2/3", 0.5], ["Ir", "1f", "2/3", "1/3", 0.5], ["Br", "6l", 0.3746, 0.0307, 0.6808]], "relaxed_in": "r²SCAN+rVV10", "starting_structure": "a calculated one from the Alexandria database"}, "values": {"sites": {"Cs": {"Vzz_1e21_V_per_m2": -6.98, "asymmetry": 0.0, "isotope": "133Cs", "quadrupole_coupling_size_MHz": 0.579, "highest_NQR_line_MHz": 0.124}, "Cd": {"Vzz_1e21_V_per_m2": 2.8, "asymmetry": 0.0}, "Ir": {"Vzz_1e21_V_per_m2": 1.38, "asymmetry": 0.0, "Vzz_axis": "along c", "isotope": "191Ir", "quadrupole_coupling_size_MHz": 27.2, "highest_NQR_line_MHz": 13.6}, "Br": {"Vzz_1e21_V_per_m2": 36.0, "asymmetry": 0.71, "isotope": "79Br", "quadrupole_coupling_size_MHz": 269, "highest_NQR_line_MHz": 145}}}, "ground_state": {"method": "r²SCAN+rVV10", "program": "dft", "energy_above_hull_meV_per_atom": 61, "magnetic_order": "none"}, "notes_on_the_results": {"notes": ["By Löwdin's projections in the DFT code, Ir's d orbitals hold 7.78 electrons, and dxy + dx²−y² − (dxz + dyz)/2 − dz² is +0.03, with z along the axis of Vzz. These counts move charge from anions to cations, so they compare only between sites with like neighbours, and to about 0.03 electron. A positive imbalance makes Vzz more positive, but uneven p orbitals, which aren't counted, often outweigh it.", "The gradient at Ir is less sure than the known error says."]}, "run_times": {"this_property": ["r²SCAN+rVV10 single point with electric field gradients (9 atoms, 150 k-points): 25 s on 4 vCPUs (Intel Xeon).", "r²SCAN+rVV10 single point (9 atoms, 150 k-points): 44 s on 4 vCPUs (Intel Xeon).", "Together these used 4.6 vCPU-minutes."]}}